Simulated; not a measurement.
{"formula": "MgO2", "space_group": "Pa-3", "property": "point defect", "of": {"defect": "F on O's site"}, "method": {"name": "r²SCAN supercell at one k-point, searched from several starting structures in PBEsol, relaxed in VASP, given its energies by single points in our DFT code, corrected for its size, and set against HSE06's band edges", "program": "VASP 6.6.1 for the supercells' structures, with our DFT code for their energies, our DFT code for the band edges and the permittivity, and pydefect 0.10.1 for the correction", "known_error": "Twenty donors' levels were 0.15 eV from measured ones on average, but the seven deeper than 0.1 eV were 0.4 off and the worst 1.4; formation energies were 0.5 eV off for Schottky and Frenkel pairs, nearly all in halides, and a like calculation of neutral oxygen vacancies was 0.8 eV off. All those tests but the oxygen vacancies' had VASP's energies for the supercells, and not our DFT code's. The cells weren't relaxed again in our DFT code, which would usually change the energies only slightly. A capture's relaxation and emission peak are more sensitive to that."}, "notes": ["Charges from +1 to −1 were calculated, in a supercell of 96 atoms whose images lie 9.7 Å apart. There, at one mean-value k-point, away from Γ, VASP relaxed eight defect structures with PBEsol, and then, with r²SCAN, the best at each charge that the defect held. A relaxation stops, often at its first step in the second functional, once it is predicted to gain under 4 meV more in the first or 8 meV in the second, and that gain is counted. One that runs out of steps may have up to 50 meV left. The size correction (after Kumagai and Oba) uses a static permittivity of 6.3.", "The remaining notes are on the crystal's structure and ground state.", "The gap in r²SCAN is typically 20 to 30% too narrow, by our tests."], "caution": "Some of these results are doubtful; see the notes after them.", "values": {"host_band_gap_eV": 6.36, "stable_charges": [0, -1], "further_charges_may_be_stable": true, "transition_levels": [{"charges": "0/-1", "above_valence_band_eV": 2.63, "below_conduction_band_eV": 3.73}], "formation_energy_with_fermi_level_at_valence_band_top_eV": {"0": 1.16, "-1": 3.79}, "formation_energy_with_fermi_level_in_mid_gap_eV": 0.61, "growth_for_these_energies": {"chemical_potentials_from_elements_at_0_K_eV": {"F": -2.78, "O": 0.0}, "in_equilibrium_with": ["the phases into which the crystal would decompose, in its place", "solid MgO from the Materials Project", "solid MgF₂ from the Materials Project"]}, "unpaired_electrons": {"0": 1, "-1": 0}, "capture_of_a_carrier": {"charge_before": 0, "captures": "electron", "zero_phonon_line_eV": 3.73, "relaxation_energy_eV": null, "mean_phonon_energy_meV": null, "huang_rhys_factor": null, "classical_barrier_to_nonradiative_capture_eV": null, "emission_peak_if_radiative_eV": null, "emission_width_at_300_K_eV": null}}, "structure": {"cell": {"a": 4.834}, "sites": [["Mg", "4a", 0, 0, 0], ["O", "8c", 0.4112, 0.4112, 0.4112]], "relaxed_in": "r²SCAN", "starting_structure": "a calculated one from the Materials Project"}, "ground_state": {"method": "r²SCAN", "program": "our DFT code", "energy_above_hull_meV_per_atom": 121, "magnetic_order": "none"}, "notes_on_the_results": {"notes": ["Aligned by the mean electrostatic potential, HSE06's valence-band top lies 0.95 eV below r²SCAN's, and its conduction-band bottom 0.75 eV above r²SCAN's, whose gap is 4.66 eV with the supercell's settings. Unless it is said below, a deep level stays put while those edges move, so its depth changes by that edge's shift.", "The formation energies and levels are from single points in our DFT code with r²SCAN, at the same k-point, on the structures that VASP relaxed: the perfect cell's and the defect's at charges of +1, 0 and −1. The elements' energies are our DFT code's too, as the chemical potentials are. The structures, the spins, the orbitals that decide which states count and the relaxation that follows a capture are VASP's. So are r²SCAN's own gap and band edges above, and the energy by which the perfect crystal traps a carrier, which therefore compares only roughly with the energies here.", "At a charge of 0, with one unpaired electron and 80% of the atoms' spin on one O, it has 3 Mg at 2.01 Å and 1 O at 2.19 Å, where O had 1 O at 1.49 Å and 3 Mg at 2.08 Å, and lies 0.3 Å off the site. At a charge of −1, it has 3 Mg at 1.95 Å, where O had 1 O at 1.49 Å and 3 Mg at 2.08 Å (of which 1 O is now 2.41 Å away), and lies 0.6 Å off the site.", "By these energies the crystal can't form from O₂ at 1000 K and 1 bar (−1.10 eV for O), so, of the growths that its competing phases allow, the one that needs the least of that gas is taken, whether or not it is the best. These energies put the crystal 112 meV per atom above its competing phases of other formulas, so it is taken as level with them, which narrows the chemical potentials' range or fixes them.", "At a charge of 0 the defect can capture an electron from the conduction-band bottom, which frees 3.73 eV. The energy that the atoms then give to phonons is too sensitive to the small forces that were left on the initial structure, so it isn't given, and nor is what follows from it. Any error in HSE06's gap passes into these energies. The electron is taken from its band's edge, though by this method it first traps itself in this crystal, by 3.11 eV, which would lower the zero-phonon line by as much.", "The charge +1 would be stable if its energy weren't taken to move with the valence-band top from r²SCAN to HSE06. In our runs HSE06 gave about two thirds of such defects a positive charge, so any level near that band may be wrong, and +1 may be stable.", "With the Fermi level at the valence-band top, the formation energy is 2.97 eV at a charge of +1. By these runs that charge is never stable, and in a larger cell the defect may not keep it.", "With the Fermi level less than 2.56 eV below the conduction-band bottom its energy is below zero, so it would form until it had pushed the Fermi level back. No growth is in equilibrium with so unstable a crystal. Its own atoms' chemical potentials are on average 0.11 eV higher than those that are used, and one element's may be several times that, which would shift the formation energies, but not the levels.", "Only the nearest neighbours are listed, so longer bonds may be left out. HSE06 often makes so wide a gap too narrow, by a few tenths of an eV or, in the widest, by over 2 eV, so levels may lie further from one edge or both than is given, and one just inside the true gap may be missed. The edges' error also passes into the formation energies of charged states, and of those with a shallow or localised carrier."]}, "run_times": {"this_property": ["Our DFT code, r²SCAN single point, 5 runs: from 5 s (12 atoms, 5×5×5 k-mesh) to 39 s (96 atoms, 1 k-point, spin-polarised) on 4 vCPUs, summing to 1.9 min.", "Our DFT code, HSE06 single point with band energies (12 atoms, 54 k-points, bands at 2 k-points): 20 s on 16 vCPUs (AMD EPYC).", "Our DFT code, r²SCAN single point with band energies (12 atoms, 250 k-points, bands at 4 k-points): 7 s on 4 vCPUs (AMD EPYC).", "Our DFT code, r²SCAN DFPT Γ-point phonons, permittivity and Born charges with their ground state (12 atoms, 5×5×5 k-mesh, further k-points of its own for the field's response): 13 s on 16 vCPUs (AMD EPYC).", "pydefect, finite-size charge corrections, 9 runs: 1 to 3 s each on 4 vCPUs (AMD EPYC), summing to 19 s.", "Its runs, timed or not, include those on the perfect crystal, and any on an element, but not those behind its hull of competing phases."]}}